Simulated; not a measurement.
{"formula": "Ni2RhIr3", "space_group": "C2/c", "property": "magnetic ground state among collinear orders", "method": {"name": "r²SCAN", "program": "dft", "known_error": "On metals of V to Ni other than oxides and halides in our tests, it told rightly whether a magnet has a net moment or is an antiferromagnet in 82 of 96, made strong magnets' net moments 14% too large on average, and gave moments to 13 of 22 that have no magnetic order. Its competing phases and elements may have used any of our builds. Put on one zero, their energies agreed within 0.13 meV per atom in nine of ten, but about one magnetic run in fifty ended in another state."}, "notes": ["The moments are spins alone, and a site's is that within a sphere whose radius is about 0.4 of its atom's shortest bond.", "A label such as Ir2 counts that element's sites, in the structure's order.", "The values with spin–orbit coupling rest on a further run, with no atom moved and the spins started along c. All the others leave it out.", "Moments that are too large can reverse the polarisation's sign, as they do in iron.", "In our tests r²SCAN made most magnetic metals' net moments too large, a few by over half. A weak moment can be several times too large, and even a large one may not be real."], "caution": "Some of these results are doubtful; see the notes after them.", "values": {"magnetic_order": "ferromagnetic", "kind_of_order_is_decided_in_this_method": false, "net_moment_μB_per_formula_unit": 0.58, "magnetisation_T": 0.086, "site_moments_μB": {"Ni": 0.22, "Rh": 0.07, "Ir2": 0.04}, "spin_polarisation_at_fermi_level_percent": -7, "with_spin_orbit": {"sizes_of_spin_moments_μB": {"Ni": 0.27}, "net_spin_moment_μB_per_formula_unit": 0.71}, "without_it_on_the_same_k_points": {"sizes_of_spin_moments_μB": {"Ni": 0.29}, "net_spin_moment_μB_per_formula_unit": 0.78}, "list_of_orders": [{"order": "parallel spins", "energy_meV_per_magnetic_atom": 0}, {"order": "no moments", "energy_meV_per_magnetic_atom": 1.4}]}, "structure": {"cell": {"a": 12.927, "b": 5.25, "c": 4.599, "beta": 90.38}, "sites": [["Ni", "8f", 0.1685, 0.1233, 0.0844], ["Rh", "4e", 0, 0.8754, 0.25], ["Ir", "4e", 0, 0.3709, 0.25], ["Ir", "8f", 0.1692, 0.3768, 0.5826]], "relaxed_in": "r²SCAN", "starting_structure": "a calculated one from the Alexandria database"}, "ground_state": {"method": "r²SCAN", "program": "dft", "energy_above_hull_meV_per_atom": 37}, "notes_on_the_results": {"notes": ["By their coarse meshes of k-points, the list's energies can be several meV off.", "The polarisation is averaged over about 0.1 eV, and is negative since it favours the minority spin.", "The magnetic order is undecided, since the lowest states are too close to rank with confidence. One of them has no moments, and the values are for another. DFT often gives a metal weak moments that the real one lacks, so this one's may not be real.", "This is the lowest state found from ten collinear starts. The list's distances and energies, per Ni, are from rougher runs with fewer k-points, on the structure relaxed from parallel spins. With the two compared states relaxed and with the full k-points, the best other state lies 0.1 meV per Ni higher.", "Its states at the Fermi level have no value with spin–orbit coupling, since the ground state and the further runs with it and without it don't all have the same net moment, which may or may not be the coupling's doing."]}}